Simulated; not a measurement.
{"material": "amorphous La₀.₆Ga₀.₄O₁.₅ on Si", "family": "amorphous insulators on silicon, germanium and other cubic channels", "design": {"channel": "Si", "host": "La", "guest": "Ga", "share": 0.4, "nitrogen": 0}, "what": "one periodic stack of amorphous La₀.₆Ga₀.₄O₁.₅ and Si(001), with two interfaces", "formula": "Ga18La26O82Si88", "method": "A stack is periodic, with two abrupt interfaces on Si(001), and has no native oxide, interlayer, hydrogen or fixed charge. The insulator has just enough extra anions to take the electrons of the faces' cut bonds. The insulator was melted and quenched between the faces by the learned potential PET-MAD, with every mass set to 25 u, under restraints that keep the channel whole, its back bonds free of anions, the anions apart and the film unpolarised. Then r²SCAN relaxed it for up to about eight steps at one k-point, with the channel's inner planes held, and lined up the two sides by the potentials at their atoms. The insulator's edges are medians over 6 cells of the glass alone, which PET-MAD quenched and r²SCAN relaxed. They are from PBE0 with 1/ε∞ of exact exchange, in one snapshot of PET-MAD's zero-point and 300 K vibrations. The channel's edges are HSE06's at r²SCAN's lattice, with the valence edge raised as spin–orbit coupling raises r²SCAN's. The code is our DFT code, but for the channel's lattice and spin–orbit shift and the glass's ε∞, which are VASP's.", "check_against_measurements": {"summary": "This method failed its check, against internal photoemission from one group on 12 channels and photoemission from seven groups on silicon. Between channels, a change in the insulator's conduction edge over the channel's valence edge was 0.68 eV off (root mean square), where 0.5 was allowed and predicting no change gives 0.70. A change of insulator was 0.69 eV off for electrons, against 0.64, and 0.87 for holes, against 0.92. Without silica, both were about twice as far off as predicting no change. Against internal photoemission, the conduction edges of insulators other than silica lay 0.5 eV too low on silicon, on average, and 0.5 eV too high on germanium. Barriers for holes were 0.7 eV too high on average, and Al₂O₃'s and HfO₂'s on silicon 0.9 to 2.3 eV too high. Nine of the alloy channels weren't compared, SiGe among them. The channel's gap, which the barrier for electrons subtracts, is unchecked, as are the density, the permittivity and the bonds.", "properties": {}}, "caveats": ["The potential feels no long-range field, and it sets where the ions near the interface end up, and so the interface's dipole. Melting eight pairs again in r²SCAN moved their mean barriers by up to 0.7 eV, and the standard errors leave that out.", "A stack has a gap if r²SCAN gives it over 0.3 eV at its one k-point. The others are averaged in, and the mean is unsound if they are the majority.", "By our own rule, a cell is partly crystallised if its cations' strongest Bragg peak is over half a perfect crystal's. Glassy ones have 0.15 to 0.4 of it, and some lie between.", "The hybrid's gaps of these glasses can miss those of real films by about 2 eV either way. Silica's is 9.9 eV against a measured 8.9 (Afanas'ev and Stesmans, 2000)."], "against_photoemission": "This very pair wasn't compared. In the check's AlLaO₃ on Si, the insulator's conduction edge over the channel's valence edge is within 0.1 eV of one group's measured value, and the barrier for holes is 0.36 eV above what follows from that group's gap of the insulator. In the check's LaLuO₃ on Si, the insulator's conduction edge over the channel's valence edge is 0.12 eV below one group's measured value, and the barrier for holes is 0.21 eV above what follows from that group's gap of the insulator. In the check's LaScO₃ on Si, the insulator's conduction edge over the channel's valence edge is 0.18 eV below one group's measured value, and the barrier for holes is within 0.1 eV of what follows from that group's gap of the insulator. This design may miss by another amount.", "this_stack": {"electron_barrier_ev": 0.985, "hole_barrier_ev": 3.257, "r2scan_gap_at_one_k_point_ev": 1.188}, "mean_of_all_stacks": {"electron_barrier_ev": 1.257, "hole_barrier_ev": 2.986, "percent_with_a_gap": 100.0}, "partly_crystallised": false, "strongest_bragg_peak_of_the_cations": 0.207, "mean_atom_of_the_channel_faces": {"bonds_to_insulator_anions": 2.062, "bonds_to_insulator_cations": 0.0, "bonds_along_the_face": 0.0, "share_with_under_four_bonds": 0.0}, "largest_force_left_ev_angstrom": 0.147, "quench_ps": 14.1, "structure_from_learned_potential": {"lattice_angstrom": [[10.88, 0.0, 0.0], [0.0, 10.88, 0.0], [0.0, 0.0, 31.277]], "sites_fractional": [["Si", 0.0222, 0.0222, 0.4376], ["Si", 0.2439, 0.2136, 0.4342], ["Si", 0.9884, 0.4813, 0.4321], ["Si", 0.2801, 0.7677, 0.4396], ["Si", 0.486, 0.9758, 0.434], ["Si", 0.7671, 0.2765, 0.4348], ["Si", 0.5176, 0.5261, 0.4377], ["Si", 0.744, 0.7147, 0.4342], ["Si", 0.1351, 0.3673, 0.3935], ["Si", 0.378, 0.1117, 0.389], ["Si", 0.129, 0.8733, 0.3957], ["Si", 0.3789, 0.6293, 0.3926], ["Si", 0.6191, 0.3771, 0.3929], ["Si", 0.8768, 0.1265, 0.394], ["Si", 0.6319, 0.866, 0.3933], ["Si", 0.8804, 0.6181, 0.3879], ["Si", 0.0011, 0.2506, 0.3488], ["Si", 0.2464, 0.9942, 0.3473], ["Si", 0.0038, 0.7532, 0.3489], ["Si", 0.2525, 0.5007, 0.3496], ["Si", 0.499, 0.2489, 0.3486], ["Si", 0.7514, 0.9998, 0.3499], ["Si", 0.5024, 0.7505, 0.3478], ["Si", 0.7465, 0.4967, 0.3471], ["Si", 0.125, 0.125, 0.3044], ["Si", 0.375, 0.375, 0.3044], ["Si", 0.125, 0.625, 0.3044], ["Si", 0.375, 0.875, 0.3044], ["Si", 0.625, 0.125, 0.3044], ["Si", 0.875, 0.375, 0.3044], ["Si", 0.625, 0.625, 0.3044], ["Si", 0.875, 0.875, 0.3044], ["Si", 0.0, 0.0, 0.2609], ["Si", 0.25, 0.25, 0.2609], ["Si", 0.0, 0.5, 0.2609], ["Si", 0.25, 0.75, 0.2609], ["Si", 0.5, 0.0, 0.2609], ["Si", 0.75, 0.25, 0.2609], ["Si", 0.5, 0.5, 0.2609], ["Si", 0.75, 0.75, 0.2609], ["Si", 0.125, 0.375, 0.2174], ["Si", 0.375, 0.125, 0.2174], ["Si", 0.125, 0.875, 0.2174], ["Si", 0.375, 0.625, 0.2174], ["Si", 0.625, 0.375, 0.2174], ["Si", 0.875, 0.125, 0.2174], ["Si", 0.625, 0.875, 0.2174], ["Si", 0.875, 0.625, 0.2174], ["Si", 0.0, 0.25, 0.1739], ["Si", 0.25, 0.0, 0.1739], ["Si", 0.0, 0.75, 0.1739], ["Si", 0.25, 0.5, 0.1739], ["Si", 0.5, 0.25, 0.1739], ["Si", 0.75, 0.0, 0.1739], ["Si", 0.5, 0.75, 0.1739], ["Si", 0.75, 0.5, 0.1739], ["Si", 0.125, 0.125, 0.1304], ["Si", 0.375, 0.375, 0.1304], ["Si", 0.125, 0.625, 0.1304], ["Si", 0.375, 0.875, 0.1304], ["Si", 0.625, 0.125, 0.1304], ["Si", 0.875, 0.375, 0.1304], ["Si", 0.625, 0.625, 0.1304], ["Si", 0.875, 0.875, 0.1304], ["Si", 0.994, 0.0042, 0.0874], ["Si", 0.2488, 0.2509, 0.0844], ["Si", 0.0037, 0.4959, 0.0866], ["Si", 0.2447, 0.7548, 0.0857], ["Si", 0.4983, 0.002, 0.0857], ["Si", 0.7494, 0.2483, 0.0841], ["Si", 0.5004, 0.5002, 0.0885], ["Si", 0.7482, 0.7548, 0.0874], ["Si", 0.1262, 0.3792, 0.039], ["Si", 0.3736, 0.1253, 0.0385], ["Si", 0.1134, 0.8832, 0.0425], ["Si", 0.3763, 0.6259, 0.0463], ["Si", 0.6226, 0.3795, 0.0423], ["Si", 0.8691, 0.1154, 0.0389], ["Si", 0.6372, 0.892, 0.0437], ["Si", 0.8784, 0.6241, 0.0466], ["Si", 0.0114, 0.2317, 0.999], ["Si", 0.214, 0.0246, 0.9966], ["Si", 0.9769, 0.7624, 0.0009], ["Si", 0.2785, 0.492, 0.9981], ["Si", 0.4816, 0.2795, 0.9969], ["Si", 0.804, 0.9717, 0.9818], ["Si", 0.5193, 0.7456, 0.0086], ["Si", 0.726, 0.5364, 0.0042], ["O", 0.4265, 0.314, 0.8165], ["La", 0.2372, 0.4348, 0.5126], ["O", 0.4445, 0.0655, 0.7931], ["O", 0.5877, 0.153, 0.8619], ["La", 0.0303, 0.7668, 0.5129], ["Ga", 0.8816, 0.4157, 0.9278], ["La", 0.4231, 0.7059, 0.6654], ["O", 0.0236, 0.4788, 0.9074], ["La", 0.5082, 0.6585, 0.5478], ["O", 0.5274, 0.8772, 0.8862], ["O", 0.3214, 0.2631, 0.4748], ["La", 0.7933, 0.9584, 0.6165], ["O", 0.3769, 0.282, 0.6431], ["La", 0.6066, 0.2662, 0.7743], ["O", 0.8144, 0.7569, 0.4773], ["O", 0.494, 0.5444, 0.6134], ["La", 0.6374, 0.9821, 0.7068], ["Ga", 0.3637, 0.1111, 0.6494], ["Ga", 0.2458, 0.0713, 0.555], ["La", 0.6866, 0.7416, 0.9143], ["O", 0.0239, 0.5312, 0.4796], ["O", 0.9445, 0.2762, 0.9535], ["O", 0.8981, 0.7326, 0.8878], ["O", 0.3206, 0.1404, 0.8865], ["O", 0.7253, 0.0927, 0.5626], ["O", 0.7095, 0.0769, 0.767], ["O", 0.3152, 0.0849, 0.7047], ["O", 0.7831, 0.245, 0.6443], ["La", 0.1483, 0.2821, 0.8959], ["Ga", 0.9323, 0.1799, 0.6689], ["O", 0.3697, 0.741, 0.817], ["O", 0.6118, 0.5974, 0.7037], ["O", 0.6056, 0.8653, 0.5534], ["O", 0.0147, 0.1225, 0.874], ["O", 0.6784, 0.7326, 0.826], ["O", 0.1427, 0.934, 0.5508], ["O", 0.102, 0.783, 0.7862], ["Ga", 0.0326, 0.644, 0.9077], ["O", 0.7183, 0.2561, 0.4831], ["O", 0.9863, 0.0811, 0.6127], ["O", 0.6396, 0.4514, 0.8154], ["O", 0.1327, 0.0421, 0.7663], ["O", 0.9615, 0.5928, 0.564], ["O", 0.2445, 0.567, 0.956], ["Ga", 0.3536, 0.4344, 0.6091], ["O", 0.9182, 0.0094, 0.9475], ["La", 0.8874, 0.7453, 0.8115], ["Ga", 0.7754, 0.2394, 0.5844], ["Ga", 0.2092, 0.6854, 0.8161], ["O", 0.854, 0.0312, 0.6872], ["O", 0.2699, 0.7924, 0.7053], ["O", 0.6363, 0.6168, 0.4512], ["O", 0.9588, 0.9655, 0.48], ["O", 0.4118, 0.0621, 0.5512], ["La", 0.0492, 0.4306, 0.7584], ["O", 0.5263, 0.3502, 0.7118], ["O", 0.8416, 0.8238, 0.9859], ["O", 0.7769, 0.5148, 0.9553], ["La", 0.6127, 0.9421, 0.8213], ["La", 0.9279, 0.1029, 0.7866], ["O", 0.3758, 0.3814, 0.9822], ["O", 0.1702, 0.2215, 0.5491], ["O", 0.2454, 0.3217, 0.7363], ["O", 0.5505, 0.5898, 0.8987], ["Ga", 0.2835, 0.4065, 0.822], ["O", 0.8379, 0.2927, 0.7916], ["O", 0.2153, 0.5079, 0.5828], ["Ga", 0.0477, 0.2299, 0.588], ["La", 0.644, 0.4336, 0.6479], ["Ga", 0.8052, 0.4241, 0.8274], ["La", 0.5352, 0.3862, 0.8882], ["O", 0.6237, 0.6428, 0.9909], ["O", 0.8744, 0.3839, 0.4443], ["O", 0.8294, 0.9711, 0.8413], ["O", 0.6922, 0.9864, 0.9466], ["O", 0.0383, 0.3085, 0.64], ["O", 0.053, 0.7396, 0.9566], ["La", 0.5181, 0.2396, 0.5193], ["La", 0.4685, 0.0172, 0.9355], ["O", 0.5562, 0.047, 0.4721], ["O", 0.9184, 0.5361, 0.8106], ["O", 0.788, 0.357, 0.8829], ["O", 0.0146, 0.2193, 0.7206], ["O", 0.0416, 0.8136, 0.636], ["La", 0.0519, 0.7879, 0.7092], ["La", 0.7389, 0.9596, 0.5033], ["O", 0.9172, 0.3002, 0.5589], ["O", 0.0422, 0.577, 0.7049], ["O", 0.2308, 0.5365, 0.7892], ["O", 0.4058, 0.7902, 0.5981], ["Ga", 0.3614, 0.3657, 0.6968], ["O", 0.3086, 0.5044, 0.6668], ["La", 0.3126, 0.9128, 0.7637], ["O", 0.5408, 0.2337, 0.9517], ["Ga", 0.101, 0.9447, 0.6087], ["O", 0.3255, 0.4537, 0.8774], ["O", 0.8342, 0.7588, 0.7338], ["O", 0.4658, 0.7967, 0.9633], ["Ga", 0.7453, 0.6951, 0.6892], ["O", 0.1261, 0.1434, 0.9798], ["O", 0.23, 0.7048, 0.4831], ["Ga", 0.1818, 0.1653, 0.7298], ["La", 0.0602, 0.5253, 0.633], ["O", 0.397, 0.3713, 0.5556], ["O", 0.8176, 0.6073, 0.6423], ["O", 0.386, 0.8723, 0.452], ["Ga", 0.4198, 0.1557, 0.841], ["O", 0.1564, 0.7145, 0.8735], ["O", 0.14, 0.3168, 0.8245], ["O", 0.8683, 0.8328, 0.5646], ["O", 0.2383, 0.0471, 0.6166], ["Ga", 0.4817, 0.9383, 0.5853], ["La", 0.5462, 0.6394, 0.7825], ["La", 0.8229, 0.4586, 0.5208], ["O", 0.5067, 0.0207, 0.6386], ["Ga", 0.8292, 0.6778, 0.5867], ["O", 0.6638, 0.3575, 0.571], ["La", 0.3602, 0.6761, 0.9068], ["La", 0.8017, 0.1278, 0.8955], ["O", 0.2463, 0.9598, 0.9506], ["La", 0.0665, 0.9359, 0.9038], ["O", 0.6718, 0.8218, 0.6586], ["O", 0.4574, 0.4954, 0.4839], ["O", 0.7042, 0.6091, 0.5558], ["O", 0.132, 0.1211, 0.4502], ["O", 0.5352, 0.8422, 0.7503]]}, "structure_after_r2scan": {"lattice_angstrom": [[10.88, 0.0, 0.0], [0.0, 10.88, 0.0], [0.0, 0.0, 31.277]], "sites_fractional": [["Si", 0.0234, 0.0209, 0.4367], ["Si", 0.2416, 0.2134, 0.4329], ["Si", 0.9866, 0.481, 0.4317], ["Si", 0.2806, 0.7684, 0.4392], ["Si", 0.4872, 0.9748, 0.4345], ["Si", 0.7669, 0.2758, 0.4345], ["Si", 0.52, 0.5253, 0.4365], ["Si", 0.7441, 0.7154, 0.4346], ["Si", 0.1337, 0.3678, 0.3931], ["Si", 0.3786, 0.1108, 0.3891], ["Si", 0.1296, 0.8727, 0.3952], ["Si", 0.3799, 0.6299, 0.3924], ["Si", 0.6197, 0.3754, 0.3924], ["Si", 0.8769, 0.1261, 0.3942], ["Si", 0.6318, 0.8657, 0.3935], ["Si", 0.8801, 0.619, 0.388], ["Si", 0.0001, 0.2505, 0.3485], ["Si", 0.2469, 0.9942, 0.3471], ["Si", 0.0039, 0.7529, 0.3485], ["Si", 0.2526, 0.501, 0.3494], ["Si", 0.4984, 0.2481, 0.3482], ["Si", 0.7512, 0.9993, 0.3498], ["Si", 0.5029, 0.7509, 0.3475], ["Si", 0.7467, 0.4968, 0.347], ["Si", 0.125, 0.125, 0.3044], ["Si", 0.375, 0.375, 0.3044], ["Si", 0.125, 0.625, 0.3044], ["Si", 0.375, 0.875, 0.3044], ["Si", 0.625, 0.125, 0.3044], ["Si", 0.875, 0.375, 0.3044], ["Si", 0.625, 0.625, 0.3044], ["Si", 0.875, 0.875, 0.3044], ["Si", 0.0, 0.0, 0.2609], ["Si", 0.25, 0.25, 0.2609], ["Si", 0.0, 0.5, 0.2609], ["Si", 0.25, 0.75, 0.2609], ["Si", 0.5, 0.0, 0.2609], ["Si", 0.75, 0.25, 0.2609], ["Si", 0.5, 0.5, 0.2609], ["Si", 0.75, 0.75, 0.2609], ["Si", 0.125, 0.375, 0.2174], ["Si", 0.375, 0.125, 0.2174], ["Si", 0.125, 0.875, 0.2174], ["Si", 0.375, 0.625, 0.2174], ["Si", 0.625, 0.375, 0.2174], ["Si", 0.875, 0.125, 0.2174], ["Si", 0.625, 0.875, 0.2174], ["Si", 0.875, 0.625, 0.2174], ["Si", 0.0, 0.25, 0.1739], ["Si", 0.25, 0.0, 0.1739], ["Si", 0.0, 0.75, 0.1739], ["Si", 0.25, 0.5, 0.1739], ["Si", 0.5, 0.25, 0.1739], ["Si", 0.75, 0.0, 0.1739], ["Si", 0.5, 0.75, 0.1739], ["Si", 0.75, 0.5, 0.1739], ["Si", 0.125, 0.125, 0.1304], ["Si", 0.375, 0.375, 0.1304], ["Si", 0.125, 0.625, 0.1304], ["Si", 0.375, 0.875, 0.1304], ["Si", 0.625, 0.125, 0.1304], ["Si", 0.875, 0.375, 0.1304], ["Si", 0.625, 0.625, 0.1304], ["Si", 0.875, 0.875, 0.1304], ["Si", 0.9941, 0.0043, 0.0872], ["Si", 0.2493, 0.2523, 0.0858], ["Si", 0.0023, 0.4974, 0.0867], ["Si", 0.246, 0.7543, 0.0863], ["Si", 0.5002, 0.0003, 0.0866], ["Si", 0.7498, 0.2474, 0.0842], ["Si", 0.4988, 0.5024, 0.0888], ["Si", 0.7488, 0.7543, 0.0867], ["Si", 0.1269, 0.3797, 0.0408], ["Si", 0.3807, 0.1313, 0.0418], ["Si", 0.1177, 0.884, 0.0434], ["Si", 0.3779, 0.63, 0.0457], ["Si", 0.6237, 0.3821, 0.044], ["Si", 0.8715, 0.1178, 0.0382], ["Si", 0.6377, 0.8943, 0.0434], ["Si", 0.8809, 0.6252, 0.0445], ["Si", 0.0179, 0.2324, 0.9998], ["Si", 0.2265, 0.03, 0.0019], ["Si", 0.9789, 0.77, 0.0002], ["Si", 0.2753, 0.4926, 0.0009], ["Si", 0.4828, 0.2859, 0.9985], ["Si", 0.816, 0.9829, 0.9799], ["Si", 0.5234, 0.747, 0.0079], ["Si", 0.7262, 0.5331, 0.0036], ["O", 0.4318, 0.3255, 0.8179], ["La", 0.2352, 0.4432, 0.5085], ["O", 0.4206, 0.0694, 0.7955], ["O", 0.5877, 0.1638, 0.8599], ["La", 0.0269, 0.7663, 0.512], ["Ga", 0.8844, 0.4153, 0.9271], ["La", 0.4175, 0.7107, 0.6652], ["O", 0.0215, 0.4905, 0.9081], ["La", 0.4976, 0.6637, 0.5463], ["O", 0.5396, 0.8949, 0.885], ["O", 0.3195, 0.2677, 0.4728], ["La", 0.8025, 0.9582, 0.6245], ["O", 0.3643, 0.2946, 0.6401], ["La", 0.603, 0.291, 0.7709], ["O", 0.8126, 0.756, 0.4785], ["O", 0.486, 0.5512, 0.6123], ["La", 0.5691, 0.0083, 0.7035], ["Ga", 0.3548, 0.1261, 0.6425], ["Ga", 0.2349, 0.0755, 0.5491], ["La", 0.6798, 0.7541, 0.9143], ["O", 0.021, 0.5323, 0.4795], ["O", 0.9582, 0.2826, 0.954], ["O", 0.8824, 0.7274, 0.887], ["O", 0.324, 0.1474, 0.8893], ["O", 0.7284, 0.0861, 0.569], ["O", 0.6763, 0.0956, 0.7581], ["O", 0.3309, 0.0922, 0.7003], ["O", 0.7927, 0.2812, 0.642], ["La", 0.1602, 0.3024, 0.8994], ["Ga", 0.9384, 0.2061, 0.6634], ["O", 0.3633, 0.7552, 0.8202], ["O", 0.6048, 0.615, 0.7067], ["O", 0.5896, 0.8623, 0.5479], ["O", 0.0372, 0.1298, 0.8791], ["O", 0.6742, 0.7488, 0.8224], ["O", 0.1327, 0.9362, 0.5499], ["O", 0.1018, 0.7849, 0.7855], ["Ga", 0.024, 0.6561, 0.907], ["O", 0.7155, 0.2584, 0.483], ["O", 0.9798, 0.0981, 0.6107], ["O", 0.649, 0.4629, 0.8157], ["O", 0.1193, 0.0385, 0.7525], ["O", 0.9526, 0.5987, 0.5643], ["O", 0.2363, 0.5616, 0.9578], ["Ga", 0.3476, 0.4431, 0.6061], ["O", 0.9304, 0.0127, 0.9456], ["La", 0.8855, 0.7559, 0.8121], ["Ga", 0.769, 0.2419, 0.5837], ["Ga", 0.2064, 0.6905, 0.8177], ["O", 0.8526, 0.0678, 0.6881], ["O", 0.2658, 0.7964, 0.7046], ["O", 0.6388, 0.6143, 0.4517], ["O", 0.9596, 0.9619, 0.4787], ["O", 0.3997, 0.063, 0.545], ["La", 0.0575, 0.4305, 0.7595], ["O", 0.526, 0.3626, 0.7064], ["O", 0.8445, 0.8334, 0.9867], ["O", 0.7617, 0.493, 0.9543], ["La", 0.6055, 0.9573, 0.8177], ["La", 0.8987, 0.0983, 0.7622], ["O", 0.3731, 0.3833, 0.9847], ["O", 0.1608, 0.2254, 0.5419], ["O", 0.2553, 0.322, 0.7357], ["O", 0.5483, 0.5979, 0.8971], ["Ga", 0.291, 0.419, 0.8239], ["O", 0.8381, 0.2978, 0.7849], ["O", 0.2155, 0.5245, 0.5789], ["Ga", 0.0422, 0.2386, 0.5814], ["La", 0.6488, 0.4535, 0.6439], ["Ga", 0.815, 0.4252, 0.8244], ["La", 0.5533, 0.3928, 0.8884], ["O", 0.6292, 0.6444, 0.9912], ["O", 0.873, 0.3842, 0.4443], ["O", 0.8279, 0.9867, 0.8289], ["O", 0.7039, 0.0001, 0.9451], ["O", 0.0496, 0.3209, 0.6327], ["O", 0.0537, 0.7513, 0.9552], ["La", 0.5106, 0.2444, 0.5165], ["La", 0.4824, 0.0301, 0.9352], ["O", 0.5599, 0.0461, 0.4721], ["O", 0.9239, 0.5423, 0.8082], ["O", 0.8018, 0.3527, 0.8796], ["O", 0.0268, 0.24, 0.7142], ["O", 0.0187, 0.8459, 0.6388], ["La", 0.0515, 0.7782, 0.7088], ["La", 0.7412, 0.9618, 0.507], ["O", 0.9065, 0.3055, 0.5554], ["O", 0.0395, 0.569, 0.7035], ["O", 0.2445, 0.5468, 0.7892], ["O", 0.3984, 0.7982, 0.5979], ["Ga", 0.3595, 0.3766, 0.6938], ["O", 0.2988, 0.514, 0.665], ["La", 0.2965, 0.9154, 0.7658], ["O", 0.542, 0.2449, 0.9529], ["Ga", 0.0927, 0.9601, 0.6071], ["O", 0.3324, 0.4617, 0.8798], ["O", 0.8378, 0.7779, 0.7341], ["O", 0.4765, 0.7968, 0.9612], ["Ga", 0.7325, 0.7196, 0.6928], ["O", 0.1329, 0.1408, 0.982], ["O", 0.2291, 0.7043, 0.4828], ["Ga", 0.1886, 0.169, 0.7245], ["La", 0.0624, 0.5297, 0.6303], ["O", 0.3882, 0.3745, 0.5536], ["O", 0.8051, 0.6372, 0.6439], ["O", 0.3855, 0.8728, 0.453], ["Ga", 0.4181, 0.167, 0.8421], ["O", 0.1519, 0.7227, 0.8739], ["O", 0.1474, 0.3335, 0.8274], ["O", 0.8575, 0.8399, 0.5648], ["O", 0.2272, 0.064, 0.6121], ["Ga", 0.4721, 0.9431, 0.58], ["La", 0.5362, 0.6507, 0.7846], ["La", 0.8126, 0.4637, 0.5192], ["O", 0.4971, 0.0392, 0.6297], ["Ga", 0.8203, 0.6858, 0.586], ["O", 0.6535, 0.3547, 0.569], ["La", 0.3544, 0.6712, 0.9098], ["La", 0.8251, 0.124, 0.8878], ["O", 0.2716, 0.9658, 0.9571], ["La", 0.1033, 0.9591, 0.9097], ["O", 0.6509, 0.847, 0.6645], ["O", 0.4585, 0.4939, 0.4827], ["O", 0.6941, 0.6064, 0.559], ["O", 0.1334, 0.119, 0.4507], ["O", 0.5126, 0.8538, 0.7494]]}, "definitions": "The barrier for holes is the channel's valence edge less the insulator's, and that for electrons is the insulator's conduction edge less the channel's. By our own rule, the glass's valence edge passes over one filled level for every 20 anions, which in oxides usually puts it 0.2 to 0.7 eV under the highest, and with nitrogen can put it further. Its conduction edge passes over up to as many empty levels that are spread over fewer than ten atoms.", "run_times": ["r²SCAN and HSE06 on the channel's crystal in our DFT code (8 atoms): 26 s on 16 vCPUs (Intel Xeon).", "melt, quench and vibrations of the glass with PET-MAD, 6 runs (100 atoms): 925 to 2,149 s each on 4 vCPUs (AMD EPYC, Intel Xeon).", "r²SCAN relaxation of the glass in our DFT code, 6 runs (100 atoms): 144 to 600 s each on 16 vCPUs (AMD EPYC).", "levels of the glass in our DFT code, once with HSE06 and twice with dielectric-dependent PBE0, 6 runs (100 atoms): 343 to 1,923 s each on 16 vCPUs (AMD EPYC, Intel Xeon).", "melt and quench of the insulator on the channel with PET-MAD, 10 runs (214 atoms): 985 to 3,556 s each on 16 vCPUs (AMD EPYC).", "r²SCAN relaxation of the stack in our DFT code, 10 runs (214 atoms): 149 to 768 s each on 16 vCPUs (AMD EPYC, Intel Xeon)."]}